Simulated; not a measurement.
{"formula": "Ag2SiS3", "space_group": "P2_1/c", "property": "relaxed structure and formation energy", "method": {"name": "r²SCAN", "program": "dft", "known_error": "On compounds other than oxides and halides in our tests, it missed measured formation enthalpies by 0.06 eV per atom and volumes by 1.6% on average. Its competing phases and elements may have used one too. Put on one zero, their energies agreed within 0.13 meV per atom in nine of ten, but about one magnetic run in fifty ended in another state."}, "notes": ["The hull is built from a list of measured and predicted phases of these elements, in the same method. Most of those were relaxed by a learned potential and then loosely by DFT, which in a few left the potential's cell as it was.", "In our tests the cohesive energies of 22 transition metals missed by 0.4 eV per atom on average, and a compound carries its elements' errors in proportion.", "A label such as Ag1 counts that element's sites, in the structure's order.", "The formation energy is relative to fcc Ag, diamond Si and orthorhombic S₈.", "r²SCAN puts Cu's and Ag's filled d levels too high, so such a compound's gap is typically 0.6 to 1.1 eV too narrow, and can close."], "values": {"formation_energy_eV_per_atom": -0.469, "energy_above_hull_meV_per_atom": 3, "cohesive_energy_eV_per_atom": 3.68, "band_gap_eV": 1.85, "gap_is_direct": false, "least_direct_gap_eV": 2.04, "density_g_per_cm3": 4.38, "volume_Å3_per_atom": 21.48, "magnetic_order": "none", "dimensions_of_bonding": 3, "is_polar": false, "nearest_neighbours_Å": {"Si–S": 2.09, "Ag–S": 2.52}, "neighbours": {"Ag1": "4 S (2 at 2.52, 1 at 2.54 and 1 at 3.15 Å) and 3 Ag (1 at 3.06, 1 at 3.15 and 1 at 3.24 Å) [AgS₄, with angles of 91 to 122°; 2 more S at 3.75 to 3.78 Å]", "Ag2": "4 S at 2.59 to 2.67 Å and 2 Ag at 3.06 and 3.15 Å [AgS₄, with angles of 99 to 129°]", "Si": "4 S (1 at 2.09, 1 at 2.10 and 2 at 2.18 Å) [SiS₄ tetrahedron, angles 96 to 115°]", "S1": "1 Si at 2.10 Å and 4 Ag (3 at 2.52 to 2.67 and 1 at 3.15 Å)", "S2": "2 Si at 2.18 Å (84° apart) and 1 Ag at 2.54 Å", "S3": "1 Si at 2.09 Å and 3 Ag (1 at 2.52, 1 at 2.59 and 1 at 2.63 Å)"}, "shortest_distances_of_other_pairs_Å": {"Si–Si": 2.91, "Ag–Si": 3.62}, "lowest_mixture_of_other_formulas": [{"formula": "Ag10Si3S11", "space_group": "P-1", "share_of_atoms": 0.8, "formation_energy_eV_per_atom": -0.4, "structure_is_from": "the Materials Project"}, {"formula": "SiS2", "space_group": "Ibam", "share_of_atoms": 0.2, "formation_energy_eV_per_atom": -0.759, "structure_is_from": "the Materials Project"}], "energy_above_that_mixture_meV_per_atom": 3}, "measured": ["Measured: density 4.3988 g/cm³ (monoclinic, calculated from X-ray cell)."], "structure": {"cell": {"a": 6.64, "b": 6.655, "c": 13.234, "beta": 118.14}, "sites": [["Ag", "4e", 0.0109, 0.1094, 0.3932], ["Ag", "4e", 0.2572, 0.5299, 0.7519], ["Si", "4e", 0.3441, 0.6547, 0.4992], ["S", "4e", 0.0582, 0.7493, 0.3481], ["S", "4e", 0.3483, 0.1704, 0.0204], ["S", "4e", 0.3896, 0.7024, 0.1494]], "relaxed_in": "r²SCAN", "before_relaxation": {"source": "a calculated one from the Materials Project", "space_group": "P2_1/c", "cell": {"a": 6.743, "b": 6.719, "c": 13.437, "beta": 118.62}, "sites": [["Ag", "4e", 0.0129, 0.1061, 0.3869], ["Ag", "4e", 0.2735, 0.5205, 0.7483], ["Si", "4e", 0.3396, 0.6527, 0.4949], ["S", "4e", 0.059, 0.7478, 0.342], ["S", "4e", 0.348, 0.171, 0.0173], ["S", "4e", 0.3749, 0.7036, 0.1427]]}}, "notes_on_the_results": {"notes": ["DFT reaches this structure both by itself and after a learned potential has taken the relaxation's first steps. No distortion of lower symmetry was looked for, except any that an order of spins or orbitals brings, so the crystal may be unstable against one.", "Through its 4 S, Ag1 shares edges with 2 Ag, and corners with 4 Ag (Ag–S–Ag 123 to 129°) and 5 Si. Through its 4 S, Ag2 shares edges with 2 Ag, and corners with 6 Ag (Ag–S–Ag 125 to 129°) and 4 Si. Through its 4 S, Si shares an edge with 1 Si, and corners with 9 Ag.", "Learned potentials relaxed some other structures of this formula and put them higher, and DFT didn't calculate them, so one may still be lower. The nearest are in space groups Cmc2_1 and Cc, and are estimated to lie about 10 and 15 meV per atom higher.", "The relaxed crystal is itself among the listed phases, one from the Materials Project, and the Materials Project or the COD lists a sample in its space group.", "No moments survive from a start with parallel spins.", "The band gap is indirect, from the zone-boundary point k = (0.5, 0.5, −0.5) to Γ. The least direct gap lies at Γ. Here k is in the reciprocal axes of the conventional cell."]}, "run_times": {"relaxation_and_ground_state": ["r²SCAN single point, 3 runs (24 atoms): from 14 s (18 k-points, spin-polarised) to 37 s (72 k-points) on 4 vCPUs, summing to 80 s.", "r²SCAN relaxation, 2 runs (24 atoms): 23 s (12 k-points, 6 steps) and 36 s (18 k-points, 5 steps) on 4 vCPUs (Intel Xeon).", "r²SCAN single point with band energies (24 atoms, 18 k-points, bands at 72 k-points): 12 s on 16 vCPUs (AMD EPYC).", "r²SCAN single point with band energies (24 atoms, 18 k-points, bands at 19 k-points): 16 s on 4 vCPUs (AMD EPYC 9R45).", "Together these used 14 vCPU-minutes."]}}